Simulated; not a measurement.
{"formula": "CaHf2N3", "space_group": "Immm", "property": "relaxed structure and formation energy", "method": {"name": "r²SCAN", "program": "dft", "known_error": "On compounds other than oxides and halides in our tests, it missed measured formation enthalpies by 0.06 eV per atom and volumes by 1.6% on average. Its competing phases and elements may have used any of our builds. Put on one zero, their energies agreed within 0.13 meV per atom in nine of ten, but about one magnetic run in fifty ended in another state."}, "notes": ["A learned potential took the relaxation's first steps, and DFT finished it. No distortion of lower symmetry was looked for, except any that an order of spins or orbitals brings, so the crystal may be unstable against one.", "The values with spin–orbit coupling rest on a further run, with no atom moved. All the others leave it out.", "The hull is built from a list of measured and predicted phases of these elements, in the same method. Most of those were relaxed by a learned potential and then loosely by DFT, which in a few left the potential's cell as it was.", "In our tests the cohesive energies of 22 transition metals missed by 0.4 eV per atom on average, and a compound carries its elements' errors in proportion.", "The states at the Fermi level are averaged over about 0.1 eV.", "A label such as N1 counts that element's sites, in the structure's order.", "The formation energy is relative to fcc Ca, hcp Hf and N₂ molecules."], "structure": {"cell": {"a": 3.475, "b": 4.405, "c": 11.01}, "sites": [["Ca", "2a", 0, 0, 0], ["Hf", "4i", 0, 0, 0.3143], ["N", "2c", 0.5, 0.5, 0], ["N", "4j", 0.5, 0, 0.1999]], "relaxed_in": "r²SCAN", "before_relaxation": {"source": "a guess, made by putting other elements into a known structure and scaling its cell", "space_group": "Immm", "cell": {"a": 3.51, "b": 4.348, "c": 10.928}, "sites": [["Ca", "2a", 0, 0, 0], ["Hf", "4i", 0, 0, 0.314], ["N", "2c", 0.5, 0.5, 0], ["N", "4j", 0.5, 0, 0.2057]]}}, "values": {"formation_energy_eV_per_atom": -1.664, "energy_above_hull_meV_per_atom": 197, "cohesive_energy_eV_per_atom": 6.53, "band_gap_eV": 0.0, "states_at_fermi_level_per_eV_per_atom": 0.32, "unenhanced_sommerfeld_coefficient_mJ_per_K2_per_mol_of_atoms": 0.76, "density_g_per_cm3": 8.65, "volume_Å3_per_atom": 14.04, "magnetic_order": "none", "formation_energy_with_spin_orbit_eV_per_atom": -1.663, "band_gap_with_spin_orbit_eV": 0.0, "states_at_fermi_level_with_spin_orbit_per_eV_per_atom": 0.33, "dimensions_of_bonding": 3, "is_polar": false, "nearest_neighbours_Å": {"Hf–N": 2.04, "Ca–N": 2.8}, "neighbours": {"Ca": "8 N (4 at 2.80 and 4 at 2.81 Å) [CaN₈ cube]", "Hf": "5 N (1 at 2.04, 2 at 2.15 and 2 at 2.21 Å), 6 Hf (4 at 3.14 and 2 at 3.48 Å) and 5 Ca (1 at 3.46 and 4 at 3.47 Å) [HfN₅ trigonal bipyramid]", "N1": "2 Hf at 2.04 Å (180° apart) and 4 Ca at 2.81 Å", "N2": "4 Hf (2 at 2.15 and 2 at 2.21 Å) and 2 Ca at 2.80 Å"}, "shortest_distances_of_other_pairs_Å": {"Ca–Ca": 3.48}, "lowest_mixture_of_other_formulas": [{"formula": "CaHfN2", "space_group": "R-3m", "share_of_atoms": 0.667, "formation_energy_eV_per_atom": -1.818, "structure_is_from": "the Materials Project"}, {"formula": "HfN", "space_group": "P6_3/mmc", "share_of_atoms": 0.333, "formation_energy_eV_per_atom": -1.918, "structure_is_from": "OQMD"}], "energy_above_that_mixture_meV_per_atom": 187}, "notes_on_the_results": {"notes": ["Through its 8 N, Ca shares faces with 2 Ca, edges with 2 Ca and 10 Hf, and corners with 4 Ca and 4 Hf. Through its 5 N, Hf shares edges with 5 Ca and 4 Hf, and corners with 2 Ca and 5 Hf (Hf–N–Hf 108 to 180°).", "The crystal lies 197 meV per atom above another structure of this formula, one from our own calculations in space group P-3m1. That structure has a formation energy of −1.861 eV per atom and 12.4 Å³ per atom, and is listed with 6 atoms in its primitive cell. On its own mesh of k-points, that structure's gap is zero in r²SCAN.", "The HfN in the mixture lies 39 meV per atom below a measured form, which is in space group Fm-3m (COD 1539063).", "No lower state came from starting with parallel spins."]}, "run_times": {"relaxation_and_ground_state": ["The learned potential PET-MAD, first guess at the structure, which DFT may not use (6 atoms): 11 s on 4 vCPUs (AMD EPYC).", "r²SCAN single point, 5 runs (6 atoms): from 10 s (128 k-points, spin-polarised) to 13 s (384 k-points, spin-polarised, light settings) on 4 vCPUs (Intel Xeon), summing to 57 s.", "r²SCAN relaxation (6 atoms, 480 k-points, 6 steps): 26 s on 4 vCPUs (Intel Xeon).", "r²SCAN single point with band energies (6 atoms, 540 k-points, bands at 408 k-points): 7 s on 16 vCPUs (Intel Xeon).", "r²SCAN single point with density of states (6 atoms, 243 k-points, 1,944-point k-mesh for the density of states): 12 s on 4 vCPUs (Intel Xeon).", "r²SCAN+SOC single point with density of states (6 atoms, 243 k-points, 1,944-point k-mesh for the density of states): 29 s on 16 vCPUs (Intel Xeon).", "Together these used 17 vCPU-minutes."]}}